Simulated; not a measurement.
{"formula": "Sr4SnSe5", "space_group": "I4", "property": "lattice thermal conductivity", "of": {"temperature_K": 300}, "method": {"name": "the phonons' Boltzmann equation with three-phonon, four-phonon and isotope scattering, and wave-like tunnelling between branches, on forces from r²SCAN+rVV10", "program": "The DFT code, phono3py 4.13 and FourPhonon 1.3, with our own scripts for the force constants", "known_error": "In our test of r²SCAN near 300 K on 44 crystals that are bonded in three dimensions, it lay typically 13% above single crystals' measured values and 50% above polycrystals', and one in ten was off by a factor of 2."}, "notes": ["The crystal is taken as perfectly ordered, and any mixing of its elements on one kind of site, as in a solid solution, would usually lower the conductivity, and greatly if their masses differ widely.", "The conductivity is a mean over directions, for the perfect lattice as it is at 0 K, whether or not that survives to this temperature.", "The force constants were fitted to the forces in 142 randomly displaced supercells, with Born charges found by perturbation theory with r²SCAN.", "The strongest bonds set the cubic forces' share, which says little of a loosely held atom.", "The carriers' medians are weighted by the heat that each mode carries, and that of the free path needn't be the product of the other two. These medians follow whichever modes still carry the heat, so more scattering can raise them.", "Branches are counted from the lowest at each wavevector.", "The phonons' mesh has 882 wavevectors, and a listed mode's share of the heat is that of all its equivalent wavevectors together. The modes nearest Γ also stand for the longer waves that the mesh misses, so their shares, and those of the lowest frequencies, depend on the mesh. The four-phonon rates are sampled at random, so the lifetime and share of a mode that is scattered mostly that way can be far off.", "Tunnelling between branches is in the conductivity, and is left out of the shares of the heat and of the medians.", "An element's sites are numbered in the order in which the structure lists them.", "Wavevectors q are in the reciprocal axes of the conventional cell.", "The values leave out spin–orbit coupling.", "The remaining notes are on the crystal's structure and ground state.", "The gap in r²SCAN+rVV10 is typically 20 to 30% too narrow, by our tests."], "values": {"conductivity_W_per_m_K": 3.0, "conductivity_by_axis_W_per_m_K": {"a": 3.0, "b": 3.0, "c": 3.0}, "isotopically_pure_conductivity_W_per_m_K": 3.0, "conductivity_in_100_nm_grains_W_per_m_K": 2.2, "conductivity_by_axis_within_one_100_nm_grain_W_per_m_K": {"a": 2.2, "b": 2.2, "c": 2.3}, "frequency_below_which_heat_is_carried_in_100_nm_grains_cm-1": {"50%": 74, "90%": 136}, "percent_of_heat_by_the_lowest_three_branches_in_100_nm_grains": 44, "lattice_thermal_diffusivity_mm2_per_s": 2.2, "isochoric_heat_capacity_MJ_per_m3_K": 1.34, "heat_carriers": {"median_free_path_nm": 21, "median_speed_km_per_s": 1.9, "median_lifetime_ps": 8.9, "percent_of_heat_capacity_that_carries_half_the_heat": 1.8}, "frequency_below_which_heat_is_carried_cm-1": {"50%": 43, "90%": 118}, "percent_of_heat_by_frequency_cm-1": {"0 to 20": 17, "20 to 40": 31, "40 to 60": 11, "60 to 80": 9, "80 to 100": 16, "100 to 120": 7, "120 to 140": 3, "140 to 160": 3, "over 160": 3}, "percent_of_heat_by_branch": {"1": 34, "2": 15, "3": 9, "4": 1, "5": 2, "6": 3, "7 to 30": 36}, "modes_that_carry_the_most_heat": [{"branch": 1, "at": "q = (1/7, 0, 0)", "equivalent_wavevectors": 4, "frequency_cm-1": 9, "speed_km_per_s": 1.9, "lifetime_ps": 300, "percent_of_heat": 4.5}, {"branch": 1, "at": "q = (1/7, 0, 1/9)", "equivalent_wavevectors": 8, "frequency_cm-1": 16, "speed_km_per_s": 2.5, "lifetime_ps": 47, "percent_of_heat": 2.4}, {"branch": 1, "at": "q = (0, 0, 1/9)", "equivalent_wavevectors": 2, "frequency_cm-1": 11, "speed_km_per_s": 1.9, "lifetime_ps": 220, "percent_of_heat": 2.2}, {"branch": 1, "at": "q = (1/7, 1/7, 0)", "equivalent_wavevectors": 4, "frequency_cm-1": 13, "speed_km_per_s": 1.9, "lifetime_ps": 170, "percent_of_heat": 2.2}, {"branch": 3, "at": "q = (1/7, 0, 1/9)", "equivalent_wavevectors": 8, "frequency_cm-1": 30, "speed_km_per_s": 3.9, "lifetime_ps": 18, "percent_of_heat": 2.2}, {"branch": 2, "at": "q = (0, 0, 1/9)", "equivalent_wavevectors": 2, "frequency_cm-1": 12, "speed_km_per_s": 1.9, "lifetime_ps": 200, "percent_of_heat": 1.9}, {"branch": 2, "at": "q = (1/7, 0, 0)", "equivalent_wavevectors": 4, "frequency_cm-1": 12, "speed_km_per_s": 3.1, "lifetime_ps": 43, "percent_of_heat": 1.6}, {"branch": 3, "at": "q = (1/7, 1/7, 1/9)", "equivalent_wavevectors": 8, "frequency_cm-1": 35, "speed_km_per_s": 3.8, "lifetime_ps": 14, "percent_of_heat": 1.4}], "heat_capacity_weighted_anharmonic_linewidth_percent_of_frequency": 3.0, "cubic_forces_at_classical_thermal_displacements_percent_of_harmonic": 20, "four_phonon_percent_of_heat_carrying_phonons_scattering": 17, "tunnelling_percent_of_conductivity": 11}, "structure": {"cell": {"a": 9.817, "c": 6.231}, "sites": [["Sr", "8c", 0.1011, 0.2995, 0], ["Sn", "2a", 0, 0, 0.4824], ["Se", "2a", 0, 0, 0.0397], ["Se", "8c", 0.0993, 0.2984, 0.4988]], "relaxed_in": "r²SCAN+rVV10", "starting_structure": "a calculated one from the Alexandria database"}, "ground_state": {"method": "r²SCAN+rVV10", "program": "dft", "energy_above_hull_meV_per_atom": 20, "magnetic_order": "none"}, "notes_on_the_results": {"notes": ["The conductivity would be 23% higher without four-phonon scattering, and 1% lower in the relaxation-time approximation.", "Our own correction for the longest sound waves, which phono3py's mesh samples poorly, gives 9% of the conductivity.", "The grains' walls are taken to scatter every phonon. The conductivity in grains includes 0.33 W/(m K) of tunnelling, which was calculated again with the walls' scattering added to the modes' widths. The values by axis within one grain include tunnelling.", "Tunnelling isn't calculated again for the mean values without four-phonon scattering and with one isotope of each element, but is held at 0.33 W/(m K).", "By the fitted force constants, the lowest optical mode at Γ is 61 cm⁻¹, moving the atoms mostly perpendicular to c, with 68% of its kinetic energy on Sn, 20% on Se (18% on Se2) and 12% on Sr; and the lowest mode of the waves that double the cell, at q = (1/2, 1/2, 0), is 42 cm⁻¹, moving the atoms mostly along c, with 52% of its kinetic energy on Sr and 45% on Se (45% on Se2). A mode can be low because its atoms are heavy, so these shares needn't show which atom is held most loosely.", "A separate calculation of its harmonic spectrum, by frozen waves, found no imaginary mode at its own wavevectors."]}, "run_times": {"this_property": ["Drawing of randomly displaced supercells: 1 s on 4 vCPUs (AMD EPYC).", "r²SCAN+rVV10 single point, 138 runs: from 5 s (30 atoms, 2×2×2 k-mesh) to 25 s (50 atoms, 12 k-points) on 16 vCPUs (AMD EPYC), summing to 35 min.", "r²SCAN+rVV10 single point, 8 runs (30 atoms, 6 k-points): 23 to 26 s each on 4 vCPUs (AMD EPYC), summing to 3.4 min.", "r²SCAN DFPT permittivity and Born charges with their ground state (10 atoms, 45 k-points, 6×6×6 k-mesh for the density and further k-points of its own for the field's response): 90 s on 16 vCPUs (AMD EPYC).", "phono3py and FourPhonon, phonon Boltzmann transport with three-phonon scattering and randomly sampled four-phonon processes, after a fit of force constants to given forces (10 atoms, 882 three-phonon q-points): 2.9 min on 16 vCPUs (Intel Xeon).", "Together these used 11 vCPU-hours."]}}